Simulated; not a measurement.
{"formula": "LaNb7O12", "space_group": "P2_1/c", "property": "point defect", "of": {"defect": "Nb vacancy", "site": ["Nb", "4e", 0.1553, 0.1254, 0.6176]}, "method": {"name": "HSE06 supercell at one k-point, with the atoms held where r²SCAN left them after a search in PBEsol, and corrected for its size", "program": "VASP 6.6.1, with our DFT code for the band gap and the permittivities, and pydefect 0.10.1 for the correction", "known_error": "This sort of defect wasn't checked systematically, but donors' levels deeper than 0.1 eV were 0.3 eV from measured ones on average, and anion vacancies' 0.5 eV."}, "notes": ["Each charge's spin was chosen in PBEsol, at a k-point that splits degenerate levels, so a higher one may be the true one."], "caution": "Some of these results are doubtful; see the notes after them.", "values": {"host_band_gap_eV": 1.21, "stable_charges": null, "transition_levels": [{"charges": "+1/-1", "above_valence_band_eV": null, "below_conduction_band_eV": null}, {"charges": "-1/-2", "above_valence_band_eV": 0.86, "below_conduction_band_eV": 0.34}, {"charges": "-2/-3", "above_valence_band_eV": 1.05, "below_conduction_band_eV": 0.15}]}, "structure": {"cell": {"a": 10.797, "b": 9.226, "c": 10.341, "beta": 104.35}, "sites": [["La", "4e", 0.3335, 0.017, 0.0508], ["Nb", "4e", -0.0001, 0.1146, 0.8398], ["Nb", "4e", 0.1489, 0.6273, 0.9613], ["Nb", "4e", 0.1553, 0.1254, 0.6176], ["Nb", "4e", 0.2799, 0.1159, 0.4075], ["Nb", "4e", 0.2824, 0.6235, 0.2324], ["Nb", "4e", 0.4118, 0.6343, 0.0319], ["Nb", "4e", 0.419, 0.1192, 0.6846], ["O", "2a", 0, 0, 0], ["O", "2c", 0, 0, 0.5], ["O", "4e", 0.0043, 0.2323, 0.6839], ["O", "4e", 0.1363, 0.741, 0.621], ["O", "4e", 0.1388, 0.5056, 0.7839], ["O", "4e", 0.1508, 0.0089, 0.7937], ["O", "4e", 0.1508, 0.236, 0.9541], ["O", "4e", 0.2809, 0.7291, 0.4208], ["O", "4e", 0.2912, 0.2313, 0.2206], ["O", "4e", 0.4139, 0.7304, 0.6873], ["O", "4e", 0.4238, 0.2491, 0.0186], ["O", "4e", 0.4292, 0.502, 0.3562], ["O", "4e", 0.4309, 0.5007, 0.8621]], "relaxed_in": "r²SCAN", "starting_structure": "a calculated one from the Materials Project"}, "ground_state": {"method": "r²SCAN", "program": "our DFT code", "energy_above_hull_meV_per_atom": 0, "magnetic_order": "none"}, "notes_on_the_results": {"notes": ["Charges from +3 to −3 were calculated, in a supercell of 80 atoms whose images lie 9.2 Å apart. There, at one mean-value k-point, away from Γ, VASP relaxed 21 defect structures with PBEsol, and then, with r²SCAN, the best at each charge that the defect held. A relaxation stops, often at its first step in the second functional, once it is predicted to gain under 4 meV more in the first or 8 meV in the second, and that gain is counted. One that runs out of steps may have up to 50 meV left. The size correction (after Kumagai and Oba) uses a static permittivity of 24 to 39 by axis. Of three sites it is on the one that is lowest at a charge of +1, by 0.65 and 2.48 eV in PBEsol. Its other charges were started only there, and on another site its levels may differ. Of the seven sites that Nb has, only three were calculated.", "VASP then ran HSE06 on four of the defect's structures and on the perfect cell, with the atoms held. Those are the states that were stable in r²SCAN or might become so, and the hybrid hasn't tested any other charge. The valence-band top is the perfect cell's highest level, moved by r²SCAN's step from its k-point to the true top, and the gap of 1.2 eV is HSE06's by our DFT code.", "As the Fermi level rises through the gap, the defect's charge seems to go from +1 to −1, then −2, then −3. (+1/−1) isn't settled: at a charge of 0, a further hole may well be held like the one before it, but this method can't show by how much. Whatever that state's energy, the charges +1 and −1 cross 0.48 eV above the valence-band top and 0.73 eV below the conduction-band bottom, so the acceptor level is at least that deep. The charge of +1 may not be stable at all, since the state at a charge of 0 may lie lower. (−1/−2) lies 0.86 eV above the valence-band top and 0.34 eV below the conduction-band bottom. (−2/−3) lies 1.05 eV above the valence-band top and 0.15 eV below the conduction-band bottom.", "Counting from the valence-band top, the study from r²SCAN's energies, in the same gap, has (+1/−1) unsettled at 0.52 eV; (−1/−2) at 0.84 eV; (−2/−3) at 1.02 eV. Not all of that study's levels are settled.", "At a charge of +1, its 5 nearest O (at first 2.06 to 2.16 Å away) move about 0.05 Å outwards. At a charge of −1, with two unpaired electrons and 82% of the atoms' spin on four Nb, its 5 nearest O (at first 2.06 to 2.16 Å away) move by up to 0.2 Å outwards. At a charge of −2, with one unpaired electron and 72% of the atoms' spin on two Nb, its 5 nearest O (at first 2.06 to 2.16 Å away) move by up to 0.3 Å outwards. At a charge of −3, its 5 nearest O (at first 2.06 to 2.16 Å away) move by up to 0.3 Å outwards.", "That near the conduction-band bottom, and at so high a charge, (−2/−3) may not lie in the gap at all, given the error of the correction for the cell's size. Not every starting structure settled in the search for a distortion that traps a hole at a charge of −3, so a lower state at a charge of −2 may have been missed.", "The study in r²SCAN has these doubts, which the hybrid hasn't tested. Two or more of the vacancy's holes can bond the anions around it in many ways, and the search began from few of those. In our tests on cations' vacancies a wider one lowered some states by over 1 eV, and changed the stable charges of 25 of 38, mostly by adding a positive one low in the gap. So at the charges that hold that many holes the energy may be too high, and a stable charge or a level may be missing or wrong.", "The charge −2 is stable by only 0.10 eV, which is within this method's error, so it may not be stable at all.", "The remaining notes are on the crystal's structure and ground state.", "At its size, the gap in r²SCAN is typically 20 to 40% too narrow, by our tests, and can be under half the real one."]}, "run_times": {"this_property": ["Our DFT code, r²SCAN single point (80 atoms, 12 k-points): 94 s on 4 vCPUs (Intel Xeon Platinum 8488C).", "Our DFT code, HSE06 single point (80 atoms, 6 k-points): 5.6 min on 32 vCPUs (AMD EPYC).", "Our DFT code, r²SCAN single point with band energies (80 atoms, 24 k-points, bands at 4 k-points): 76 s on 4 vCPUs (Intel Xeon 6975P-C).", "Our DFT code, r²SCAN DFPT Γ-point phonons, permittivity and Born charges with their ground state (80 atoms, 36 k-points, further k-points of its own for the field's response): 46 s on one H100 GPU.", "pydefect, finite-size charge corrections, 27 runs: 2 to 4 s each on 4 vCPUs, summing to 66 s.", "Its runs, timed or not, include those on the perfect crystal, and the semilocal search for the defect's structures."]}}